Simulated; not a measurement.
{"title": "Later ligand exchange, on AlN(10-10), with one NH₂ on each top Al and one H on each top N: first AlMe₂(OiPr) monomer binds at N–H and loses Me as CH₄; and in this step the grafted group loses Me as CH₄ to another N–H", "sort": "later ligand exchange", "process": "Steps of this sort occur in a precursor's half-cycle of atomic layer deposition. These molecules and this surface are one of many combinations that were calculated for comparison, and need not be a working process.", "equation": "N–H* + N–AlMe(OiPr)* → (N)₂Al(OiPr)* + CH₄", "notation": "A star marks what is bound to the surface. The atoms before a grafted atom count the surface's hydrogens that its ligands have taken, and it may be bonded to more. Me is methyl and OiPr is isopropoxo.", "surface": "AlN(10-10), with one NH₂ on each top Al and one H on each top N, carrying the product of N–H* + AlMe₂(OiPr) → N–AlMe(OiPr)* + CH₄. Its Al atom is bonded to one N and one NH₂ of the face's own", "molecules": ["AlMe₂(OiPr), isopropoxodimethylaluminium (DMAI)", "CH₄, methane"], "series": [{"series": "on several surfaces: first AlMe₂(OiPr) monomer binds at X–H and loses Me as CH₄; and in this step the grafted group loses Me as CH₄ to another X–H", "what_changes": "the surface", "here": "AlN(10-10), with one NH₂ on each top Al and one H on each top N"}, {"series": "on AlN(10-10), with one NH₂ on each top Al and one H on each top N: first a precursor of Al binds at N–H and loses Me as CH₄; and in this step the grafted group loses Me as CH₄ to another N–H", "what_changes": "the rest of the precursor", "here": "AlMe₂(OiPr) monomer"}, {"series": "on AlN(10-10), with one NH₂ on each top Al and one H on each top N: AlMe₂(OiPr) monomer loses one Me after another, the first as it arrives from the gas", "what_changes": "the number of ligands already lost", "here": 1}], "method": {"slab": "The slab was cut from the bulk crystal, with 4 bilayers and the same ending on its back. That and the lowest 2 bilayers are held. The best arrangements from annealing with the learned potential PET-MAD-S were at most 0.01 eV lower in DFT. The cell has r²SCAN+rVV10's own lattice constants. For this record DFT relaxed all but the 72 held atoms of the slab's 159 (Al₄₉C₄H₄₅N₆₀O), in a periodic cell of 10.56 by 9.95 Å at 118° (0.93 nm²) that is 30 Å high.", "dft": "Plane-wave PAW DFT in our DFT code, with a cutoff of 540 eV (around which the plane waves fade out), the Γ point alone, Gaussian smearing of 0.01 eV and a dipole correction. Each gas is one molecule in a box, at the same cutoff. Structures were converged on r²SCAN+rVV10's own forces, to 0.03 eV/Å unless a doubt says otherwise, by our optimiser, in which a learned potential only chooses the next point. Each energy is then a single point with a search for lower electronic states, magnetic ones included. The values in HSE06-D3(BJ), rev-vdW-DF2, RPBE and ωB97M-V are such single points on r²SCAN+rVV10's structures, and not those methods' own minima or saddles. RPBE has no dispersion term, so can put a state that dispersion binds, as it does a large adsorbed molecule, far too high.", "search": "Paths were searched with the potential PET-MAD (PET-MAD-S 1.6, learned from r²SCAN without spin), with D3(BJ) added. From 11 choices of reacting atoms it relaxed 221 poses with the bonds half made, tried to climb from 32 of them to saddles, and drove the bonds from 20 other starts, and found 41 paths, repeats included. The choices were of these sorts: at an NH₂ bonded to two Al, with that group's own hydrogen; at an NH₂ bonded to one Al, with that group's own hydrogen; at an NH bonded to three Al, with that group's own hydrogen; at an NH₂ bonded to two Al, with the proton of a neighbour, an NH₂ bonded to one Al; at an NH₂ bonded to one Al, with the proton of a neighbour, an NH₂ bonded to one Al; at an NH bonded to three Al, with the proton of a neighbour, an NH₂ bonded to one Al; at an NH₂ bonded to two Al, with the proton of a neighbour, an NH bonded to three Al; at an NH₂ bonded to one Al, with the proton of a neighbour, an NH bonded to three Al. A second learned potential made 179 further searches for saddles. 9 of the lowest paths were then tried in DFT. The record gives one that runs downhill from the gas if there is one, and otherwise the lowest, preferring those without side reactions. Each saddle has a negative curvature in DFT, and was followed down on both sides. A lower path, or another reaction altogether, may exist.", "zero_point_terms": "They are harmonic, from the vibrations of 14 atoms at and around the reacting bonds, with all the others held. Each is for r²SCAN+rVV10's own states, and needn't suit a method whose value is between others."}, "known_errors": ["This sort of step missed our check against measurements. Against 4 measured apparent activation energies, of silanes with silica's OH and of water with Al–CH₃, with zero-point terms added, r²SCAN+rVV10 was off by 0.27 eV on average (31% of their mean size), and too low in 2. On the same structures the error was 0.26 eV (30%) in HSE06-D3(BJ), 0.28 eV (33%) in rev-vdW-DF2, 0.48 eV (56%) in RPBE. Of 5 differences over 0.3 eV between those cases, r²SCAN+rVV10 had the right sign in 3, and was off by 0.45 eV (55%) on average. One reference was measured in supercritical CO₂, and one is our slope through two measured rates. No barrier of a metal precursor, or on a nitride, was checked. As a rough test of energies, one molecule's ligand exchanges in r²SCAN+rVV10 released this share of a whole cycle's measured heat, which includes the film's condensation: 72% for Al₂O₃.", "In 97 random steps of this kind, searched with one potential, a second search with twice the tries found a path more than 0.1 eV lower, or one with no barrier, in 16, where barriers averaged 0.9 eV. Three slower ones hadn't ended, and neither search can find a mechanism that wasn't among its routes.", "On our structures, mostly of non-metals, VASP's single points repeated 133 of r²SCAN+rVV10's barriers to 0.008 eV on average (1% of their mean size), and 159 reaction energies to 0.012 eV (1%). A finer k-mesh moved such values by under 0.01 eV on average (under 1%), and by 0.17 eV at most.", "Energies are electronic ones, extrapolated to no smearing, with no zero-point, thermal or entropy terms and no spin–orbit coupling. They hold for this slab and coverage, and the slab's size wasn't varied for this case."], "doubts": ["Some of these results are doubtful; see the notes after them."], "reacting_bonds": {"site_and_mechanism": "at an NH₂ bonded to one Al, with that group's own hydrogen", "bonds_to_form": ["H105–C145", "Al144–N103"], "bonds_to_break": ["N103–H105", "Al144–C145"]}, "outcome": "One saddle was found on the path.", "values": [{"quantity": "barrier", "definition": "The energy of the saddle less that of the surface before the step.", "eV": {"r²SCAN+rVV10": 1.59, "HSE06-D3(BJ)": 1.65, "rev-vdW-DF2": 1.53, "RPBE": 1.46, "ωB97M-V": 1.82}, "agreement": "The slab's 4 methods with dispersion span 0.29 eV, or 18% of r²SCAN+rVV10's value.", "zero_point_term_to_add_eV": {"r²SCAN+rVV10": -0.12}}, {"quantity": "reverse barrier", "definition": "The energy of the saddle less that of the path's end.", "eV": {"r²SCAN+rVV10": 1.22, "HSE06-D3(BJ)": 1.26, "rev-vdW-DF2": 1.27, "RPBE": 1.53, "ωB97M-V": 1.4}, "agreement": "The slab's 4 methods with dispersion span 0.18 eV, or 15% of r²SCAN+rVV10's value.", "zero_point_term_to_add_eV": {"r²SCAN+rVV10": -0.1}}, {"quantity": "reaction energy", "definition": "The energy of the products apart less that of the surface before the step. It's negative where the step releases energy. The surface after was relaxed from this path's end, and may not be in its lowest form.", "eV": {"r²SCAN+rVV10": 0.55, "HSE06-D3(BJ)": 0.6, "rev-vdW-DF2": 0.43, "RPBE": -0.18, "ωB97M-V": 0.62}, "agreement": "The slab's 4 methods with dispersion agree on the sign, and span 0.19 eV, or 35% of r²SCAN+rVV10's value. RPBE, without dispersion, has the opposite sign to r²SCAN+rVV10.", "zero_point_term_to_add_eV": {"r²SCAN+rVV10": -0.06}}, {"quantity": "reaction energy before anything leaves", "definition": "The energy of the path's end less that of the surface before the step.", "eV": {"r²SCAN+rVV10": 0.36, "HSE06-D3(BJ)": 0.39, "rev-vdW-DF2": 0.26, "RPBE": -0.07, "ωB97M-V": 0.42}, "agreement": "The slab's 4 methods with dispersion agree on the sign, and span 0.16 eV, or 44% of r²SCAN+rVV10's value. RPBE, without dispersion, has the opposite sign to r²SCAN+rVV10.", "zero_point_term_to_add_eV": {"r²SCAN+rVV10": -0.02}}, {"quantity": "desorption energy of what leaves", "definition": "The energy of the products apart less that of the path's end. It includes the surface's relaxation afterwards, and no barrier to it was searched for.", "eV": {"r²SCAN+rVV10": 0.19, "HSE06-D3(BJ)": 0.21, "rev-vdW-DF2": 0.16, "RPBE": -0.11, "ωB97M-V": 0.2}, "agreement": "The slab's 4 methods with dispersion agree on the sign, and span 0.05 eV, or 26% of r²SCAN+rVV10's value. RPBE, without dispersion, has the opposite sign to r²SCAN+rVV10.", "zero_point_term_to_add_eV": {"r²SCAN+rVV10": -0.04}}], "rate_constants": {"about": "log₁₀ of rates in s⁻¹ over one saddle at one site, by harmonic transition-state theory. Each takes its method's energies, and r²SCAN+rVV10's quantum vibrations of the atoms that the zero-point terms cover, with those under 50 cm⁻¹ raised to that. The spread is that of the methods with dispersion. It isn't the whole error, since tunnelling, other paths, anharmonic motion and the other atoms' entropy are left out. None is given where a barrier is too low for the theory, or from a molecule that the method binds by under 3kT. They haven't been checked against measurements, and aren't rates of growth or etching.", "tables": [{"of": "From the surface before the step over the saddle.", "rates": [{"celsius": 100, "log10_per_second": {"r²SCAN+rVV10": -7.3, "HSE06-D3(BJ)": -8.1, "rev-vdW-DF2": -6.5, "RPBE": -5.5, "ωB97M-V": -10.3}, "spread_in_decades": 3.8}, {"celsius": 200, "log10_per_second": {"r²SCAN+rVV10": -3.0, "HSE06-D3(BJ)": -3.7, "rev-vdW-DF2": -2.5, "RPBE": -1.7, "ωB97M-V": -5.5}, "spread_in_decades": 3.0}, {"celsius": 300, "log10_per_second": {"r²SCAN+rVV10": -0.3, "HSE06-D3(BJ)": -0.9, "rev-vdW-DF2": 0.2, "RPBE": 0.9, "ωB97M-V": -2.3}, "spread_in_decades": 2.5}, {"celsius": 400, "log10_per_second": {"r²SCAN+rVV10": 1.6, "HSE06-D3(BJ)": 1.2, "rev-vdW-DF2": 2.1, "RPBE": 2.6, "ωB97M-V": -0.1}, "spread_in_decades": 2.2}]}, {"of": "Backwards from the path's end over the saddle. The molecule can desorb instead, so this doesn't rank gases by how readily they react.", "rates": [{"celsius": 100, "log10_per_second": {"r²SCAN+rVV10": -3.8, "HSE06-D3(BJ)": -4.4, "rev-vdW-DF2": -4.5, "RPBE": null, "ωB97M-V": -6.2}, "spread_in_decades": 2.4}, {"celsius": 200, "log10_per_second": {"r²SCAN+rVV10": -0.7, "HSE06-D3(BJ)": -1.1, "rev-vdW-DF2": -1.2, "RPBE": null, "ωB97M-V": -2.6}, "spread_in_decades": 1.9}, {"celsius": 300, "log10_per_second": {"r²SCAN+rVV10": 1.4, "HSE06-D3(BJ)": 1.0, "rev-vdW-DF2": null, "RPBE": null, "ωB97M-V": -0.2}}]}]}, "notes": ["A separate search over sites and conformers found no product of this equation alone that lies more than 0.05 eV below this path's."], "states": {"about": "All of these are r²SCAN+rVV10's, unless a key names another method. An atom's number is its place in the cell, and a bonded neighbour is any atom within about 1.3 times the sum of the covalent radii, which at a saddle can be a mere contact. Energies count from the surface before the step, with any arriving gas far away. An imaginary wavenumber is from DFT's curvature along a direction that the optimiser's model gave, so its size is a lower limit. Stiff vibrations are the harmonic ones above 1300 cm⁻¹, of the atoms around the reacting bonds alone. A slab's gap and edges are those of the whole thin slab at its k-points, surface states and underside included, so they aren't the material's own. Where a molecule has no bound empty level, its LUMO is a state of its box. The dipole is the whole cell's, and is positive where its positive end is on top.", "in_order": [{"state": "the surface before the step", "is": "a minimum", "energy_eV": 0.0, "lengths_Å": {"H105–C145": 2.54, "Al144–N103": 3.18, "N103–H105": 1.01, "Al144–C145": 1.99}, "bonded_neighbours_Å": {"N103": "H105 1.01, H104 1.01, Al87 1.83", "H105": "N103 1.01", "Al144": "O152 1.77, N93 1.92, N106 1.94, C145 1.99", "C145": "H146 1.09, H147 1.10, H148 1.10, Al144 1.99"}, "bader_charges_e": {"N103": -1.55, "H105": 0.35, "Al144": 2.49, "C145": -0.71}, "gap_eV": {"r²SCAN+rVV10": 4.18, "HSE06-D3(BJ)": 4.95}, "band_edges_from_the_vacuum_eV": {"r²SCAN+rVV10": {"highest_filled": -5.23, "lowest_empty": -1.05}, "HSE06-D3(BJ)": {"highest_filled": -5.88, "lowest_empty": -0.93}}, "dipole_e_Å": 0.02}, {"state": "the path's start", "is": "a minimum", "energy_eV": 0.01, "lengths_Å": {"H105–C145": 3.09, "Al144–N103": 3.09, "N103–H105": 1.01, "Al144–C145": 1.98}}, {"state": "the saddle", "is": "a saddle", "energy_eV": 1.59, "lengths_Å": {"H105–C145": 1.37, "Al144–N103": 2.0, "N103–H105": 1.39, "Al144–C145": 2.32}, "angles_deg": {"N103–H105–C145": 165, "Al144–C145–H105": 51, "H105–N103–Al144": 61, "C145–Al144–N103": 78}, "imaginary_wavenumber_per_cm": 1297, "bonded_neighbours_Å": {"N103": "H104 1.01, Al87 1.83, Al144 2.00", "H105": "C145 1.37, Al144 1.80", "Al144": "O152 1.75, H105 1.80, N93 1.92, N103 2.00, N106 2.02, C145 2.32", "C145": "H146 1.09, H147 1.09, H148 1.10, H105 1.37, Al144 2.32"}, "bader_charges_e": {"N103": -1.79, "H105": 0.31, "Al144": 2.54, "C145": -0.48}, "gap_eV": {"r²SCAN+rVV10": 4.03, "HSE06-D3(BJ)": 4.76}, "dipole_e_Å": 0.04}, {"state": "the path's end", "is": "a minimum", "energy_eV": 0.36, "lengths_Å": {"H105–C145": 1.09, "Al144–N103": 1.84, "N103–H105": 2.89, "Al144–C145": 4.0}, "bonded_neighbours_Å": {"N103": "H104 1.01, Al144 1.84, Al87 1.84", "H105": "C145 1.09", "Al144": "O152 1.76, N103 1.84, N93 1.89, N106 1.98", "C145": "H147 1.09, H148 1.09, H146 1.09, H105 1.09"}, "bader_charges_e": {"N103": -1.94, "H105": 0.01, "Al144": 2.51, "C145": -0.01}, "gap_eV": {"r²SCAN+rVV10": 3.92, "HSE06-D3(BJ)": 4.66}, "dipole_e_Å": 0.11}, {"state": "the surface after the step", "is": "a minimum", "lengths_Å": {"Al144–N103": 1.83}, "stiff_vibrations_per_cm": [1562, 3039, 3487, 3581], "bonded_neighbours_Å": {"N103": "H104 1.01, Al144 1.83, Al87 1.84", "Al144": "O152 1.76, N103 1.83, N93 1.90, N106 1.98"}, "bader_charges_e": {"N103": -1.94, "Al144": 2.51}, "gap_eV": {"r²SCAN+rVV10": 3.87, "HSE06-D3(BJ)": 4.62}, "band_edges_from_the_vacuum_eV": {"r²SCAN+rVV10": {"highest_filled": -5.03, "lowest_empty": -1.16}, "HSE06-D3(BJ)": {"highest_filled": -5.65, "lowest_empty": -1.03}}, "dipole_e_Å": 0.09}, {"state": "the leaving gas", "is": "a molecule of CH₄", "lengths_Å": {"H105–C145": 1.09}, "bonded_neighbours_Å": {"H105": "C145 1.09", "C145": "H148 1.09, H105 1.09, H146 1.09, H147 1.09"}, "bader_charges_e": {"H105": 0.0, "C145": 0.02}, "homo_lumo_gap_eV": {"r²SCAN+rVV10": 9.74, "HSE06-D3(BJ)": 10.18}}]}, "structures": {"about": "Positions in Å of the reacting groups and the atoms that hold them, with the vacuum along +z. The slab is periodic in its plane, so two bonded atoms may be printed a cell apart. The minima and saddles are r²SCAN+rVV10's.", "the path's start": "Al87 0.60 8.77 17.54; N93 -0.29 10.45 17.57; N103 0.93 8.17 19.23; H104 1.80 8.32 19.71; H105 0.33 7.57 19.76; N106 -1.46 12.60 19.26; Al144 -0.49 10.91 19.42; C145 -1.58 9.83 20.67; H146 -2.31 9.14 20.24; H147 -2.14 10.48 21.35; H148 -0.93 9.21 21.29; O152 1.06 11.44 20.07", "the saddle": "Al87 0.56 8.82 17.53; N93 -0.31 10.49 17.46; N103 0.47 8.88 19.35; H104 1.01 8.42 20.07; H105 -0.72 9.13 20.02; N106 -1.46 12.36 19.25; Al144 -0.25 10.74 19.37; C145 -1.72 9.66 20.79; H146 -2.68 9.30 20.41; H147 -1.87 10.66 21.22; H148 -1.45 9.01 21.63; O152 0.91 11.63 20.34", "the path's end": "Al87 0.51 8.82 17.54; N93 -0.28 10.52 17.36; N103 0.21 8.96 19.35; H104 0.50 8.41 20.15; H105 -2.25 9.10 20.85; N106 -1.52 12.20 19.28; Al144 -0.17 10.75 19.24; C145 -2.90 9.21 21.72; H146 -3.89 8.80 21.49; H147 -2.99 10.27 21.97; H148 -2.47 8.67 22.56; O152 1.00 11.66 20.19"}, "notes_on_the_results": {"doubts": ["The step draws N106 and N103, which are to hold Al144, from 4.8 to 3.7 Å apart. Its energies include any strain of that, and may be far lower at a closer pair."]}, "run_times": ["search for the lowest product with the learned potential PET-MAD and D3(BJ), 2 runs (159 to 164 atoms): 612 to 742 s each on 16 vCPUs (AMD EPYC, Intel Xeon).", "first guesses at the step's saddles with the learned potential PET-MAD and D3(BJ), 2 runs (159 to 164 atoms): 709 to 749 s each on 16 vCPUs (AMD EPYC, Intel Xeon).", "relaxations with a learned potential, and not DFT, 2 runs (154 to 159 atoms): 14 to 49 s each on one shared H100.", "checks of the proposed structures with the learned potential PET-MAD and D3(BJ), 3 runs (159 to 164 atoms): 36 to 195 s each on 8 vCPUs (AMD EPYC, Intel Xeon).", "r²SCAN+rVV10 relaxation in our DFT code, with the learned potential PET-MAD choosing the steps, 11 runs (144 to 159 atoms): 33 to 100 s each on 16 vCPUs (AMD EPYC).", "r²SCAN+rVV10 single point in our DFT code, with a search for lower electronic states, 16 runs (144 to 159 atoms): 36 to 195 s each on 16 vCPUs (AMD EPYC, Intel Xeon).", "r²SCAN+rVV10 relaxation of a molecule in our DFT code, with the learned potential PET-MAD choosing the steps, 3 runs (5 to 20 atoms): 16 to 46 s each on 8 vCPUs (AMD EPYC).", "r²SCAN+rVV10 single point of a molecule in our DFT code, with a search for lower electronic states, 3 runs (5 to 20 atoms): 24 to 35 s each on 8 vCPUs (AMD EPYC).", "search for the step's paths with the learned potential PET-MAD and D3(BJ) (159 atoms): 5,580 s on 16 vCPUs (AMD EPYC).", "searches for saddles and their ends with a learned potential, and not DFT, 3 runs (159 atoms): 40 to 373 s each on one shared H100.", "turning groups about their bonds, with no energies: 2 s on 4 vCPUs (AMD EPYC).", "r²SCAN+rVV10 search for saddles and their ends in our DFT code, with the learned potential PET-MAD choosing the steps (159 atoms): 2,971 s on 16 vCPUs (AMD EPYC).", "rev-vdW-DF2 single point of a molecule in our DFT code, with a search for lower electronic states (5 atoms): 19 s on 8 vCPUs (AMD EPYC).", "RPBE single point of a molecule in our DFT code, with a search for lower electronic states (5 atoms): 10 s on 8 vCPUs (AMD EPYC).", "HSE06-D3(BJ) single point of a molecule in our DFT code, with a search for lower electronic states (5 atoms): 17 s on 8 vCPUs (AMD EPYC).", "ωB97M-V single point of a molecule in our DFT code, with a search for lower electronic states (5 atoms): 50 s on 8 vCPUs (AMD EPYC).", "rev-vdW-DF2 single point in our DFT code, with a search for lower electronic states (159 atoms): 55 s on 16 vCPUs (AMD EPYC).", "RPBE single point in our DFT code, with a search for lower electronic states (159 atoms): 26 s on 16 vCPUs (AMD EPYC).", "HSE06-D3(BJ) single point in our DFT code, with a search for lower electronic states (159 atoms): 17 s on one H200.", "ωB97M-V single point in our DFT code, with a search for lower electronic states (159 atoms): 25 s on one H200.", "rev-vdW-DF2 single points on 3 structures in our DFT code, with a search for lower electronic states (159 atoms): 116 s on 16 vCPUs (AMD EPYC).", "RPBE single points on 3 structures in our DFT code, with a search for lower electronic states (159 atoms): 71 s on 16 vCPUs (AMD EPYC).", "HSE06-D3(BJ) single points on 3 structures in our DFT code, with a search for lower electronic states (159 atoms): 54 s on one H200.", "ωB97M-V single points on 3 structures in our DFT code, with a search for lower electronic states (159 atoms): 76 s on one H200.", "r²SCAN+rVV10 force constants by finite differences in our DFT code, 4 runs (154 to 159 atoms): 371 to 579 s each on 16 vCPUs (AMD EPYC).", "r²SCAN+rVV10 force constants by finite differences in our DFT code (5 atoms): 90 s on 8 vCPUs (AMD EPYC)."]}